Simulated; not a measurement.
{"material": "amorphous SiO₂/largely crystalline HfO₂ with an oxide layer of 50% Nb and 50% Zr", "family": "dipole layers between amorphous silica and largely crystalline hafnia", "design": {"dopant": "Nb", "codopant": "Zr", "share": 50}, "added_cations_1e14_per_cm2": {"Nb": 3.63, "Zr": 3.63}, "method": "Learned potentials made this structure. NEP89 quenched the two films, and PET-MAD relaxed them, and then, with every mass set to 25 u, melted the middle of the stack at 5000 K, held it at 3200 K for 4.5 ps, cooled it to 1400 K in 9 ps and then to 100 K, and relaxed it. r²SCAN at 500 eV (PAW, Γ point, dipole correction) then relaxed it for up to 12 steps, towards 0.12 eV/Å. Atoms tagged 0 stayed where the potentials put them, and those tagged 2 moved as one body. The undoped stacks' and crystalline oxides' values were calculated beforehand in the DFT code, with the same PAW files. A threshold shift is the vacuum step of a blank, which is the same stack with a layer of HfO₂, less this stack's.", "check_against_measurements": "This method missed its check: for six elements, differences between mean shifts were 0.32 V off, where 0.25 was allowed and predicting no change gives 0.44. That supports a large change's direction, and not its size. The other quantities are unchecked. No measured shift was compared for Nb. No measured shift was compared for Zr.", "limits": "There is no silicon channel, gate metal or fixed charge, and the layer was put at the interface by hand. The potentials have no explicit long-range electrostatics. PET-MAD's energies favour large dipoles more than r²SCAN's do, so it probably exaggerates differences between layers. The slab's free faces can set its gap. The melt's height is fixed by an assumed volume for each oxide, which the added thickness mostly repeats.", "note": "This is one small glass. Its step scatters from glass to glass by 0.6 to 1.2 V, depending on the layer, so only the mean of many is a prediction. A state's shares are as the DFT code divides it among the atoms, and another division would give other shares.", "zero_of_the_shifts": "The blank only adds HfO₂ to HfO₂, which should shift nothing, yet its vacuum step lies 0.26 ± 0.05 V from that of the stack with no layer, for an unknown cause. So the zero of these shifts is unsure by about that much, and those from the blank were mostly more negative than the measured ones. This layer's mean shift is negative from the blank and positive from the stack with no layer, so the calculation doesn't show which way it moves a threshold.", "threshold_shift_of_all_cells_V": {"mean": -0.132, "standard_error": 0.067, "cells": 126, "mean_from_the_stack_with_no_layer": 0.133}, "r2SCAN": {"vacuum_step_hafnia_less_silica_eV": -1.276, "slab_gap_eV": 3.849, "highest_filled_state_shares": {"O": 0.95, "Si": 0.0, "Hf": 0.04, "Zr": 0.0, "Nb": 0.0}, "lowest_empty_state_shares": {"O": 0.3, "Si": 0.02, "Hf": 0.0, "Zr": 0.02, "Nb": 0.65}, "threshold_shift_V": -0.419, "largest_force_left_eV_per_angstrom": 0.193, "dopants": {"Nb": {"effective_coordination_number": 4.24, "oxygen_bond_angstrom": 1.882, "share_of_its_oxygens_on_Si": 0.25, "share_of_its_oxygens_on_Hf": 0.19}, "Zr": {"effective_coordination_number": 4.82, "oxygen_bond_angstrom": 2.053, "share_of_its_oxygens_on_Si": 0.11, "share_of_its_oxygens_on_Hf": 0.33}}, "Si_O_Si_bridges": 45, "oxygens_on_one_Si": 6, "O_O_bonds": 0}, "structure_from_the_learned_potentials": {"cell_angstrom": [10.5, 10.5, 30.0], "elements": "O O O O O Si Si O O O O O O O Si O O Si O O O Si Si Si Si O O Si O O O Si O Si O O O O O O O Si O O O Si O Si O O Si Si O O Si O Si O O Si Si O O O Si O Si O O Si O Si O O O O Hf Hf O Hf Hf O O O O O O O O Hf O O Hf Hf O Hf O Hf Hf O O O Hf O Hf Hf O Hf O Hf O O O O Hf O Hf Hf O Hf O Hf O Hf O O O O O O O O O O O O O O O Hf Hf Hf O O Zr O O Nb O O O O O Zr O O Nb O O O O O O O Nb O O Zr Nb Zr", "tags": "00010000110000011110000101110100111110010010011010111110110100111001111021121221221111122221212221111121122211212212122211121112221211222121211211111111111111111111111111", "positions_angstrom": [[8.595, 2.858, 5.438], [7.49, 2.323, 7.748], [4.572, 2.184, 8.033], [4.688, 6.119, 12.356], [8.938, 7.068, 8.689], [7.246, 3.088, 6.339], [4.482, 1.883, 6.443], [7.182, 4.684, 6.622], [8.108, 3.023, 11.751], [4.841, 10.429, 9.677], [0.291, 10.341, 8.102], [3.583, 8.041, 5.986], [9.866, 8.601, 6.396], [5.073, 6.066, 6.55], [10.054, 2.414, 6.04], [10.22, 4.711, 11.708], [2.142, 6.218, 12.026], [4.734, 1.578, 9.528], [3.354, 2.001, 10.308], [5.875, 2.416, 5.759], [7.478, 7.368, 6.588], [3.532, 6.531, 6.59], [8.811, 2.454, 8.67], [4.603, 1.914, 13.535], [6.568, 6.095, 7.125], [8.906, 3.824, 9.489], [2.492, 10.053, 10.699], [2.765, 0.986, 11.425], [2.935, 6.519, 8.111], [3.504, 5.18, 10.15], [10.207, 0.818, 5.702], [3.209, 9.513, 6.574], [1.439, 1.494, 12.181], [9.965, 8.844, 11.947], [0.398, 9.741, 12.889], [3.897, 0.823, 12.585], [9.006, 1.159, 9.587], [2.65, 5.409, 5.776], [6.499, 6.269, 8.746], [6.012, 2.223, 10.302], [4.184, 0.282, 6.198], [2.167, 3.931, 6.317], [0.978, 5.799, 9.745], [8.343, 9.506, 8.215], [10.048, 2.59, 7.65], [7.648, 6.841, 9.77], [6.156, 2.134, 12.995], [9.527, 10.202, 9.112], [7.96, 5.712, 10.906], [0.786, 3.398, 5.614], [3.58, 6.426, 11.217], [0.835, 0.681, 13.462], [9.931, 9.417, 10.438], [3.818, 7.863, 10.447], [0.672, 5.987, 11.332], [2.064, 4.099, 7.952], [3.597, 9.334, 9.734], [4.899, 1.567, 15.052], [1.741, 9.798, 5.978], [8.791, 4.309, 11.015], [8.673, 8.107, 7.42], [3.147, 9.31, 8.176], [10.398, 7.306, 11.796], [5.962, 9.09, 12.963], [7.132, 9.211, 11.887], [3.262, 2.797, 5.913], [2.335, 5.307, 9.022], [7.123, 8.183, 10.568], [7.312, 0.299, 11.472], [6.948, 1.87, 11.59], [8.52, 8.834, 12.649], [0.245, 10.005, 6.512], [3.887, 2.629, 24.495], [10.285, 2.585, 20.881], [2.131, 4.35, 18.905], [1.446, 2.628, 24.556], [8.945, 0.76, 20.382], [2.595, 4.377, 24.13], [9.095, 7.877, 22.541], [1.024, 9.777, 18.771], [0.006, 6.127, 23.031], [9.136, 9.632, 24.492], [9.942, 6.077, 20.822], [4.982, 6.142, 20.867], [1.008, 6.176, 17.126], [2.347, 0.986, 18.707], [5.288, 0.835, 19.08], [9.135, 2.632, 24.494], [6.694, 2.629, 24.549], [2.594, 0.877, 24.129], [6.375, 0.88, 22.731], [7.731, 9.63, 20.735], [7.841, 4.379, 24.123], [8.935, 4.152, 20.475], [1.445, 9.626, 24.554], [0.008, 2.629, 23.026], [9.098, 0.886, 22.538], [6.13, 2.801, 19.162], [3.647, 0.847, 20.318], [5.012, 9.563, 20.886], [7.77, 2.392, 20.292], [8.711, 1.749, 16.388], [2.594, 7.876, 24.132], [2.493, 9.521, 20.289], [6.043, 6.14, 18.963], [5.256, 6.13, 23.021], [6.37, 4.38, 22.732], [7.842, 7.878, 24.124], [10.088, 4.288, 18.885], [1.08, 2.586, 19.05], [3.847, 0.88, 22.544], [3.07, 5.678, 14.944], [6.694, 6.13, 24.547], [3.888, 9.632, 24.501], [6.371, 9.473, 19.142], [3.846, 7.883, 22.544], [9.09, 8.018, 20.47], [7.844, 0.88, 24.121], [1.123, 0.878, 22.74], [0.01, 9.627, 23.025], [4.907, 7.885, 18.833], [3.524, 4.389, 20.396], [9.239, 6.479, 15.257], [5.257, 2.629, 23.022], [2.396, 6.356, 20.333], [7.044, 5.818, 17.202], [2.493, 2.583, 20.62], [1.121, 4.38, 22.744], [1.447, 6.127, 24.562], [3.89, 6.13, 24.498], [10.313, 9.675, 20.868], [6.695, 9.63, 24.549], [0.486, 4.294, 14.635], [10.316, 0.924, 18.913], [9.092, 4.385, 22.539], [3.843, 4.383, 22.542], [9.136, 6.128, 24.503], [0.046, 9.76, 16.764], [1.123, 7.874, 22.743], [3.702, 7.922, 20.463], [5.256, 9.63, 23.026], [0.821, 5.934, 19.054], [4.948, 2.715, 20.872], [6.372, 7.88, 22.732], [8.589, 10.278, 16.728], [7.934, 0.203, 18.57], [10.154, 1.571, 14.094], [4.425, 5.073, 13.959], [0.745, 2.686, 16.92], [0.036, 7.916, 19.034], [6.354, 2.679, 17.222], [8.349, 3.877, 15.203], [1.48, 8.002, 14.766], [6.851, 2.276, 15.441], [5.942, 4.405, 14.85], [2.398, 8.952, 17.533], [7.553, 5.726, 15.477], [1.875, 0.441, 14.683], [6.366, 7.01, 14.748], [4.036, 9.161, 15.35], [4.824, 4.422, 18.842], [6.844, 9.02, 16.996], [3.852, 3.378, 13.354], [7.467, 7.532, 19.415], [2.21, 9.352, 15.736], [7.292, 0.16, 15.086], [7.208, 4.699, 19.727], [5.985, 9.044, 15.018], [10.129, 2.869, 15.506], [0.843, 6.148, 15.27]]}, "structure_after_r2SCAN": {"cell_angstrom": [10.5, 10.5, 30.0], "elements": "O O O O O Si Si O O O O O O O Si O O Si O O O Si Si Si Si O O Si O O O Si O Si O O O O O O O Si O O O Si O Si O O Si Si O O Si O Si O O Si Si O O O Si O Si O O Si O Si O O O O Hf Hf O Hf Hf O O O O O O O O Hf O O Hf Hf O Hf O Hf Hf O O O Hf O Hf Hf O Hf O Hf O O O O Hf O Hf Hf O Hf O Hf O Hf O O O O O O O O O O O O O O O Hf Hf Hf O O Zr O O Nb O O O O O Zr O O Nb O O O O O O O Nb O O Zr Nb Zr", "tags": "00010000110000011110000101110100111110010010011010111110110100111001111021121221221111122221212221111121122211212212122211121112221211222121211211111111111111111111111111", "positions_angstrom": [[8.595, 2.858, 5.438], [7.49, 2.323, 7.748], [4.572, 2.184, 8.033], [4.657, 6.144, 12.364], [8.938, 7.068, 8.689], [7.246, 3.088, 6.339], [4.482, 1.883, 6.443], [7.182, 4.684, 6.622], [8.06, 3.009, 11.743], [4.808, 10.434, 9.697], [0.291, 10.341, 8.102], [3.583, 8.041, 5.986], [9.866, 8.601, 6.396], [5.073, 6.066, 6.55], [10.054, 2.414, 6.04], [10.206, 4.666, 11.705], [2.096, 6.216, 12.009], [4.687, 1.58, 9.536], [3.283, 1.999, 10.279], [5.875, 2.416, 5.759], [7.478, 7.368, 6.588], [3.532, 6.531, 6.59], [8.811, 2.454, 8.67], [4.548, 1.967, 13.501], [6.568, 6.095, 7.125], [8.89, 3.821, 9.488], [2.448, 10.056, 10.683], [2.71, 0.987, 11.412], [2.935, 6.519, 8.111], [3.489, 5.183, 10.158], [10.207, 0.818, 5.702], [3.209, 9.513, 6.574], [1.391, 1.45, 12.216], [9.956, 8.789, 11.909], [0.451, 9.626, 12.832], [3.86, 0.856, 12.551], [9.012, 1.16, 9.591], [2.65, 5.409, 5.776], [6.499, 6.269, 8.746], [5.951, 2.223, 10.335], [4.184, 0.282, 6.198], [2.167, 3.931, 6.317], [0.958, 5.771, 9.725], [8.343, 9.506, 8.215], [10.048, 2.59, 7.65], [7.651, 6.828, 9.766], [6.138, 2.059, 13.024], [9.527, 10.202, 9.112], [7.949, 5.695, 10.902], [0.786, 3.398, 5.614], [3.549, 6.427, 11.231], [0.776, 0.574, 13.452], [9.928, 9.395, 10.419], [3.779, 7.868, 10.456], [0.646, 5.948, 11.308], [2.064, 4.099, 7.952], [3.567, 9.335, 9.74], [4.725, 1.568, 15.019], [1.741, 9.798, 5.978], [8.767, 4.286, 11.017], [8.673, 8.107, 7.42], [3.147, 9.31, 8.176], [10.314, 7.242, 11.732], [5.982, 8.97, 12.967], [7.13, 9.185, 11.878], [3.262, 2.797, 5.913], [2.335, 5.307, 9.022], [7.131, 8.17, 10.557], [7.269, 0.273, 11.467], [6.904, 1.846, 11.604], [8.527, 8.843, 12.638], [0.245, 10.005, 6.512], [3.529, 2.068, 24.501], [9.944, 2.032, 20.851], [1.797, 3.784, 18.939], [1.088, 2.067, 24.562], [8.548, 0.288, 20.419], [2.237, 3.816, 24.136], [8.737, 7.316, 22.547], [0.594, 9.242, 18.67], [-0.351, 5.566, 23.037], [8.778, 9.072, 24.497], [9.627, 5.529, 20.846], [4.667, 5.574, 20.861], [0.979, 5.828, 17.208], [1.838, 0.427, 18.786], [4.729, 0.266, 19.014], [8.777, 2.071, 24.5], [6.336, 2.069, 24.554], [2.236, 0.316, 24.135], [6.017, 0.319, 22.736], [7.416, 9.105, 20.588], [7.483, 3.818, 24.128], [8.6, 3.645, 20.482], [1.088, 9.065, 24.56], [-0.35, 2.068, 23.031], [8.74, 0.325, 22.544], [5.869, 2.091, 19.22], [3.211, 0.26, 20.338], [4.668, 9.017, 20.895], [7.393, 1.936, 20.6], [8.57, 1.564, 16.397], [2.236, 7.315, 24.137], [2.149, 8.888, 20.181], [5.724, 5.548, 18.956], [4.898, 5.569, 23.027], [6.013, 3.819, 22.737], [7.484, 7.318, 24.129], [9.759, 3.779, 18.864], [0.713, 2.081, 19.081], [3.489, 0.319, 22.55], [3.069, 5.592, 14.973], [6.337, 5.569, 24.553], [3.53, 9.071, 24.507], [5.977, 8.982, 19.122], [3.488, 7.322, 22.55], [8.756, 7.464, 20.467], [7.486, 0.319, 24.127], [0.765, 0.318, 22.746], [-0.348, 9.066, 23.03], [4.58, 7.342, 18.807], [3.234, 3.805, 20.391], [9.156, 6.244, 15.351], [4.899, 2.068, 23.028], [2.082, 5.796, 20.339], [6.864, 5.527, 17.224], [2.141, 2.029, 20.637], [0.763, 3.819, 22.75], [1.09, 5.566, 24.568], [3.532, 5.569, 24.504], [9.943, 9.172, 20.859], [6.337, 9.069, 24.555], [0.437, 4.072, 14.78], [9.765, 0.374, 18.791], [8.734, 3.824, 22.545], [3.486, 3.822, 22.547], [8.778, 5.568, 24.508], [-0.51, 9.216, 16.89], [0.765, 7.313, 22.748], [3.393, 7.351, 20.458], [4.898, 9.069, 23.031], [0.526, 5.401, 19.071], [4.611, 2.121, 20.884], [6.014, 7.32, 22.738], [8.291, 10.164, 17.012], [7.227, 0.213, 18.726], [10.034, 1.403, 14.048], [4.487, 5.134, 14.012], [0.584, 2.227, 16.939], [-0.297, 7.354, 19.05], [6.184, 2.401, 17.293], [8.269, 3.68, 15.25], [1.387, 7.782, 14.696], [6.672, 2.134, 15.505], [5.89, 4.195, 14.917], [2.083, 8.723, 17.343], [7.463, 5.47, 15.534], [1.758, 0.275, 14.716], [6.181, 6.694, 14.712], [4.04, 8.921, 15.261], [4.528, 3.808, 18.872], [6.67, 8.721, 17.114], [3.909, 3.465, 13.271], [7.085, 6.95, 19.528], [2.232, 9.118, 15.58], [7.072, -0.031, 15.25], [6.931, 4.121, 19.626], [5.976, 8.791, 15.001], [10.011, 2.607, 15.544], [0.747, 5.939, 15.354]]}, "run_times": ["melt and quench of 2 cells with the learned potential PET-MAD, 64 runs (170 atoms): 2,002 to 7,638 s each on 4 vCPUs (AMD EPYC, Intel Xeon).", "r²SCAN relaxation, 128 runs (170 atoms): 120 to 1,322 s each on 16 vCPUs (AMD EPYC, Intel Xeon).", "HSE06 single point, 4 runs (170 atoms): 693 to 792 s each on 16 vCPUs (AMD EPYC)."]}